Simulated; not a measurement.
{"formula": "WFeP2", "space_group": "P6_3/mmc", "property": "relaxed structure and formation energy", "method": {"name": "r²SCAN", "program": "our DFT code", "known_error": "On magnetic metals in our tests, it missed measured formation enthalpies by 0.08 eV per atom and volumes by 2% on average. Its competing phases and elements may have used any of our builds. Put on one zero, their energies agreed within 0.13 meV per atom in nine of ten, but about one magnetic run in fifty ended in another state."}, "notes": ["A learned potential took the relaxation's first steps, and DFT finished it. No distortion of lower symmetry was looked for, except any that an order of spins or orbitals brings, so the crystal may be unstable against one.", "The values with spin–orbit coupling rest on a further run, with no atom moved and the spins started along c. All the others leave it out. In our tests on six compounds, our DFT code and VASP differed by 0.01 eV per atom on average in the coupling's effect on the formation energy.", "The hull is built from a list of measured and predicted phases of these elements, in the same method. Most of those were relaxed by a learned potential and then loosely by DFT, which in a few left the potential's cell as it was.", "In our tests the cohesive energies of 22 transition metals missed by 0.4 eV per atom on average, and a compound carries its elements' errors in proportion.", "The states at the Fermi level are averaged over about 0.1 eV.", "The formation energy is relative to bcc W, ferromagnetic bcc Fe and black P (measured enthalpies usually start from red P or else from white P, which lies higher).", "r²SCAN puts the magnetic metals Cr, Fe and Co too low in energy beside many of their compounds, so one that has been made can seem unstable, most of all where that element is among its competing phases. In our tests, the formation energies of CoSb, Co₂P, Zr₂Co, HfCo₂, FeGe, FeSi and Cr₃Si lay about 0.1 to 0.2 eV per atom above measured ones, but those of Pt's alloys with Cr or Fe (CrPt₃, FePt, FePt₃ and Fe₃Pt) lay about as far below.", "r²SCAN can give a metal moments that are too large, or that the real one lacks, and can choose the wrong order."], "structure": {"cell": {"a": 3.241, "c": 11.816}, "sites": [["W", "2b", 0, 0, 0.25], ["Fe", "2a", 0, 0, 0], ["P", "4f", "1/3", "2/3", 0.1163]], "relaxed_in": "r²SCAN", "before_relaxation": {"source": "a calculated one from the Alexandria database", "space_group": "P6_3/mmc", "cell": {"a": 3.283, "c": 11.357}, "sites": [["W", "2b", 0, 0, 0.25], ["Fe", "2a", 0, 0, 0], ["P", "4f", "1/3", "2/3", 0.1089]]}}, "values": {"formation_energy_eV_per_atom": -0.413, "energy_above_hull_meV_per_atom": 25, "cohesive_energy_eV_per_atom": 5.26, "band_gap_eV": 0.0, "states_at_fermi_level_per_eV_per_atom": 0.33, "unenhanced_sommerfeld_coefficient_mJ_per_K2_per_mol_of_atoms": 0.79, "density_g_per_cm3": 9.32, "volume_Å3_per_atom": 13.44, "magnetic_order": "antiferromagnetic", "kind_of_order_is_decided_in_this_method": true, "net_moment_μB_per_formula_unit": 0.0, "formation_energy_with_spin_orbit_eV_per_atom": -0.395, "band_gap_with_spin_orbit_eV": 0.0, "states_at_fermi_level_with_spin_orbit_per_eV_per_atom": 0.34, "dimensions_of_bonding": 3, "is_polar": false, "nearest_neighbours_Å": {"Fe–P": 2.32, "W–P": 2.45}, "neighbours": {"W": "6 P at 2.45 Å, 2 Fe at 2.95 Å and 6 W at 3.24 Å [WP₆ trigonal prism]", "Fe": "6 P at 2.32 Å and 2 W at 2.95 Å [FeP₆ octahedron]", "P": "3 Fe at 2.32 Å and 3 W at 2.45 Å"}, "shortest_distances_of_other_pairs_Å": {"Fe–Fe": 3.24}, "lowest_mixture_of_other_formulas": [{"formula": "FeP", "space_group": "Pnma", "share_of_atoms": 0.5, "formation_energy_eV_per_atom": -0.45, "structure_is_from": "the Materials Project"}, {"formula": "WP", "space_group": "P-6m2", "share_of_atoms": 0.5, "formation_energy_eV_per_atom": -0.426, "structure_is_by_analogy": true}], "energy_above_that_mixture_meV_per_atom": 25}, "notes_on_the_results": {"notes": ["Through its 6 P, W shares faces with 2 Fe, edges with 6 W, and corners with 12 Fe. Through its 6 P, Fe shares faces with 2 W, edges with 6 Fe, and corners with 12 W.", "Learned potentials relaxed some other structures of this formula and put them higher, and DFT didn't calculate them. The nearest is in space group Pmc2_1, and is estimated to lie about 60 meV per atom higher.", "The relaxed crystal is itself among the listed phases, one built by analogy with a form of WNiP₂."]}, "run_times": {"relaxation_and_ground_state": ["The learned potential PET-OMat, first guess at the structure, which DFT may not use (8 atoms): 9 s on 4 vCPUs (AMD EPYC).", "Our DFT code, r²SCAN single point, 14 runs: from 6 s (8 atoms, 363 k-points, light settings) to 35 s (16 atoms, 242 k-points, spin-polarised, light settings) on 4 vCPUs (Intel Xeon), summing to 3.7 min.", "Our DFT code, r²SCAN single point, 9 runs (spin-polarised): from 9 s (16 atoms, 216 k-points, light settings) to 21 s (32 atoms, 108 k-points, light settings) on 16 vCPUs, summing to 2.1 min.", "Our DFT code, r²SCAN relaxation, 2 runs (spin-polarised): 8 s (8 atoms, 576 k-points, 6 steps) and 28 s (16 atoms, 180 k-points, 7 steps) on 16 vCPUs (AMD EPYC).", "Our DFT code, r²SCAN relaxation (8 atoms, 576 k-points, 7 steps): 30 s on 4 vCPUs (Intel Xeon).", "Our DFT code, r²SCAN single point with band energies (8 atoms, 1,125 k-points, bands at 252 k-points, spin-polarised): 17 s on 16 vCPUs (AMD EPYC).", "Our DFT code, r²SCAN single point with density of states (8 atoms, 243 k-points, 1,944-point k-mesh for the density of states, spin-polarised): 7 s on 16 vCPUs (AMD EPYC).", "Our DFT code, r²SCAN+SOC single point with density of states (8 atoms, 243 k-points, 1,944-point k-mesh for the density of states): 17 s on 16 vCPUs (AMD EPYC).", "Together these used 71 vCPU-minutes."]}}